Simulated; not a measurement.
{"formula": "MoO3", "space_group": "Pc", "property": "surface energy and band edges", "of": {"face": "(1 0 -1)", "terminations": ["half a plane of O, with 2 O at 0.36 Å and Mo2O at 1.24 Å beneath it as cut", "half a plane of O, with O at 0.83 Å beneath it as cut"]}, "method": {"name": "r²SCAN on a slab, with HSE06 for the band edges that are marked so", "program": "dft", "known_error": "In our tests on ten faces, ionisation energies were on average 0.4 eV off in HSE06 and 0.8 in r²SCAN, and up to 1.1 and 1.7 too low (MgO), and seven faces' affinities 0.3 and 0.4 eV off on average, and up to 0.9 and 1.2; the surface energy is untested."}, "notes": ["The band edges are the crystal's own, and leave out the face's states in the gap, which either side may hold.", "The cut leaves half of one plane on each side, and a face that ends in a whole plane can have very different values.", "The cut breaks 9.8 Mo–O (1.75 to 2.14 Å) bonds per nm², for the two new faces together.", "The slab's two sides differ, so its energy and stress are their means, and any pair of numbers is in the order of the terminations.", "The slab is bare and stoichiometric. A learned potential (PET-OMat) chose its cut and starting positions, from which r²SCAN relaxed it, with its middle held. A reconstruction may have been missed.", "The remaining notes are on the crystal's structure and ground state.", "The gap in r²SCAN is typically 20 to 30% too narrow, by our tests."], "caution": "Some of these results are doubtful; see the notes after them.", "values": {"mean_surface_energy_J_per_m2": 0.58, "ionisation_energy_eV": [9.14, 8.56], "electron_affinity_eV": [6.54, 5.96], "ionisation_energy_hse06_eV": [9.99, 9.24], "electron_affinity_hse06_eV": [6.47, 5.72], "filled_surface_states_above_valence_top_eV": 0.25, "mean_tensile_surface_stress_averaged_over_directions_N_per_m": -0.7, "outer_atoms_move_out_from_slab_middle_A": [{"O": 0.47}, {"O": -0.13}]}, "measured": ["Measured on MoO3 (Pnma): electron affinity 6.4 eV.", "Measured on MoO3 (Pnma): ionisation energy 9.5 eV."], "structure": {"cell": {"a": 5.341, "b": 5.375, "c": 9.215, "beta": 124.83}, "sites": [["Mo", "2a", 0, 0.2418, 0], ["Mo", "2a", 0.4997, 0.2448, 0.4857], ["O", "2a", 0.2611, 0.4668, 0.4858], ["O", "2a", 0.3242, 0.0316, 0.9849], ["O", "2a", 0.3841, 0.2579, 0.264], ["O", "2a", 0.7641, 0.2426, 0.7688], ["O", "2a", 0.8202, 0.4669, 0.0487], ["O", "2a", 0.8862, 0.0355, 0.5488]], "relaxed_in": "r²SCAN", "starting_structure": "a calculated one from the Materials Project", "slab": {"atoms": 96, "thickness_A": 16.0, "surface_cell": {"a": 7.56, "b": 10.75, "gamma": 90.0}}}, "ground_state": {"method": "r²SCAN", "program": "dft", "energy_above_hull_meV_per_atom": 15, "magnetic_order": "none"}, "notes_on_the_results": {"notes": ["Relaxing moves O atoms by up to 1.7 Å, so the values are of a face that has rearranged, and may no longer end as it was cut.", "The surface stress isn't converged with thickness: a thinner slab gives -1.1 N/m.", "Another cut of this face gives 0.62 J/m², as the mean of its two sides.", "The remaining notes are on the crystal's structure and ground state.", "The crystal's relaxation began in space group P1 with 16 atoms in the primitive cell, and ended within 0.03 Å of the higher symmetry of space group Pc.", "The crystal lies 15 meV per atom above another structure of this formula, one from the Materials Project in space group P2_1/c."]}, "run_times": {"this_property": ["The learned potential PET-OMat, first guess at the structure, which DFT may not use (16 atoms): 13 s on 4 vCPUs (AMD EPYC).", "The learned potential PET-OMat, screening and relaxations of candidate slabs, 6 runs (at most 128 atoms): from 4.4 min (1 face) to 17 min (14 faces) on 16 vCPUs (AMD EPYC), summing to 43 min.", "r²SCAN relaxation in a fixed cell, 6 runs (cell with vacuum): from 38 s (32 atoms, 9 k-points, 16 steps) to 98 s (96 atoms, 6 k-points, 10 steps) on 16 vCPUs (AMD EPYC), summing to 7.3 min.", "r²SCAN single point, 23 runs: from 9 s (32 atoms, 30 k-points) to 5.1 min (96 atoms, 66 k-points, cell with vacuum) on 16 vCPUs (AMD EPYC), summing to 30 min.", "r²SCAN single point, 4 runs: from 14 s (16 atoms, 60 k-points) to 21 s (32 atoms, 6 k-points, cell with vacuum) on 4 vCPUs (AMD EPYC), summing to 65 s.", "r²SCAN single point with band energies, 3 runs (cell with vacuum): from 50 s (48 atoms, 12 k-points, bands at 29 k-points) to 93 s (96 atoms, 6 k-points, bands at 17 k-points) on 16 vCPUs (AMD EPYC), summing to 3.9 min.", "r²SCAN single point with band energies, 2 runs (16 atoms, bands at 1 k-point): 10 s (32 k-points) and 14 s (48 k-points) on 4 vCPUs (AMD EPYC).", "HSE06 single point with band energies (16 atoms, 48 k-points, bands at 5 k-points): 31 s on 16 vCPUs (AMD EPYC).", "HSE06 single point, 3 runs (cell with vacuum): from 48 s (32 atoms, 6 k-points) to 1.7 min (64 atoms, 4 k-points) on 16 vCPUs (AMD EPYC), summing to 4.0 min.", "Together these used 24 vCPU-hours.", "These runs were for 7 cuts of its faces together."]}}